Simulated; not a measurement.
{"formula": "Sc4Mn2Zn3C3", "space_group": "C2/c", "property": "orbital make-up of the electronic states", "method": {"name": "r²SCAN, with Löwdin's projections of the states", "program": "our DFT code", "known_error": "In our tests on 61 crystals, our DFT code and VASP agreed within 0.05 eV on a centre and 1 point on a share nine times in ten, but another choice of orbitals often changes a share by 10 to 60% of itself, and typically moves a centre by 0.1 eV, or by 0.3 for an early metal's d and 0.7 for a metal's p."}, "notes": ["Our DFT code projects the states on free atoms' orbitals, made orthogonal by Löwdin's method, and our own script averages over energy, so counts and shares are approximate.", "A shell's centre is the mean energy of the middle 80% of its filled states, over all its element's atoms, and its marks are the means around their 10% and 90% points. Its count includes its share of the bonds, so a formally empty shell has one too.", "In our tests against measurement (in arXiv:1505.05245 and arXiv:2007.11150), r²SCAN put the d states of Zn and Cd 1.6 to 3.2 eV too high.", "Energies are from the Fermi level, and states are counted down to −12 eV, or −17 for Sc 3d, Zn 3d and C 2p. A shell may have gaps between its marks, so its centre is a mean and needn't be a level. Weight in a distant band can pull a mark far out, and the centre too.", "Densities of states are of both spins, and are converged to about 5%, except beside narrow peaks and in dips. Those at the Fermi level are averaged over about 0.1 eV, so beside a steep edge they take in its tail.", "The rest of the states lies in shells that aren't named, such as most elements' outer s, or in no orbital, as between the atoms. Most metals' empty p shells aren't projected on, so their neighbours' counts and shares take in part of that weight.", "The d shell of Sc is wide enough to take in part of the neighbours' states, so its weight in the filled states and at the Fermi level can be too high.", "The remaining notes are on the crystal's structure and ground state.", "r²SCAN can give a metal moments that are too large, or that the real one lacks, and can choose the wrong order."], "values": {"filled_shells": {"Sc 3d": {"electrons_per_atom": 1.9, "centre_eV": -2.27, "lower_mark_eV": null, "upper_mark_eV": -0.5}, "Mn 3d": {"electrons_per_atom": 5.6, "centre_eV": -2.7, "lower_mark_eV": -4.7, "upper_mark_eV": -0.8}, "Zn 3d": {"electrons_per_atom": 10.0, "centre_eV": -7.32, "lower_mark_eV": -7.8, "upper_mark_eV": -7.0}, "C 2p": {"electrons_per_atom": 3.5, "centre_eV": -2.99, "lower_mark_eV": -4.6, "upper_mark_eV": -1.0}}, "states_at_the_fermi_level_per_eV_per_atom": 0.27, "mean_states_per_eV_per_atom_in_ranges_from_the_fermi_level": {"−1.5 to 0 eV": 0.55, "−0.3 to 0 eV": 0.3, "0 to 0.3 eV": 0.32, "0 to 1.5 eV": 0.5}, "shares_at_the_fermi_level_percent": {"Sc 3d": 38, "Mn 3d": 21, "C 2p": 8, "Zn 3d": 1, "the rest": 32}, "states_at_the_fermi_level_per_eV_per_atom_of_its_element": {"Sc 3d": 0.31, "Mn 3d": 0.34, "Zn 3d": 0.006, "C 2p": 0.083}}, "structure": {"cell": {"a": 9.545, "b": 5.532, "c": 13.7, "beta": 103.7}, "sites": [["Sc", "8f", 0.1164, 0.0757, 0.096], ["Sc", "8f", 0.2136, 0.0868, 0.404], ["Mn", "8f", 0.0642, 0.4125, 0.9318], ["Zn", "4e", 0, 0.8406, 0.25], ["Zn", "8f", 0.1293, 0.4529, 0.248], ["C", "4c", 0.25, 0.25, 0], ["C", "8f", 0.0796, 0.2612, 0.4999]], "relaxed_in": "r²SCAN", "starting_structure": "a calculated one from the Open Quantum Materials Database"}, "ground_state": {"method": "r²SCAN", "program": "our DFT code", "energy_above_hull_meV_per_atom": 70, "magnetic_order": "antiferromagnetic"}, "notes_on_the_results": {"notes": ["Part of Sc 3d lies far down, among the s bands, which pull its lower mark down to −7.1 eV, so that isn't given as a value.", "Within 1.5 eV of the Fermi level the density of states, per eV and atom and averaged over about 0.1 eV, is highest (0.88) at −0.90 eV. It stays above half of that from −1.13 to −0.43 eV. Within 1.5 eV of the Fermi level it is lowest (0.18) at +0.85 eV."]}, "run_times": {"this_property": ["Our DFT code, r²SCAN single point with density of states (24 atoms, 8×8×8 k-mesh, 14×14×14 k-mesh for the density of states, spin-polarised): 44 min on 16 vCPUs (Intel Xeon)."]}}